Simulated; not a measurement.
{"formula": "La4Au3Sn", "space_group": "Pmm2", "property": "relaxed structure and formation energy", "method": {"name": "r²SCAN", "program": "our DFT code", "known_error": "On alloys and other crystals with few anions or none in our tests, it missed measured formation enthalpies by 0.05 eV per atom and volumes by 1.5% on average. Its competing phases and elements may have used any of our builds. Put on one zero, their energies agreed within 0.13 meV per atom in nine of ten, but about one magnetic run in fifty ended in another state."}, "notes": ["A learned potential took the relaxation's first steps, and DFT finished it. No distortion of lower symmetry was looked for, except any that an order of spins or orbitals brings, so the crystal may be unstable against one.", "The values with spin–orbit coupling rest on a further run, with no atom moved and the spins started along c. All the others leave it out. In our tests on six compounds, our DFT code and VASP differed by 0.01 eV per atom on average in the coupling's effect on the formation energy.", "The hull is built from a list of measured and predicted phases of these elements, in the same method. Most of those were relaxed by a learned potential and then loosely by DFT, which in a few left the potential's cell as it was.", "In our tests the cohesive energies of 22 transition metals missed by 0.4 eV per atom on average, and a compound carries its elements' errors in proportion.", "The states at the Fermi level are averaged over about 0.1 eV.", "A label such as La1 counts that element's sites, in the structure's order.", "The formation energy is relative to double hcp La, fcc Au and grey Sn.", "Our list of phases has no other structure of this formula, so none was compared.", "r²SCAN puts grey tin, the reference for Sn, about 0.1 eV per atom too far below white tin, the metal (against the real difference in Mehl et al., arXiv:2010.07168). So a metal's formation energy can be about 0.1 eV too high for each Sn atom, as our fit to measured intermetallics also finds, with a wide scatter. That changes its energy above the hull only where elemental Sn is a competing phase."], "caution": "Some of these results are doubtful; see the notes after them.", "structure": {"cell": {"a": 4.24, "b": 4.735, "c": 11.578}, "sites": [["La", "1a", 0, 0, 0], ["La", "1b", 0, 0.5, 0.2857], ["La", "1c", 0.5, 0, 0.5083], ["La", "1d", 0.5, 0.5, 0.7718], ["Au", "1a", 0, 0, 0.7259], ["Au", "1b", 0, 0.5, 0.5579], ["Au", "1c", 0.5, 0, 0.2341], ["Sn", "1d", 0.5, 0.5, 0.0625]], "relaxed_in": "r²SCAN", "before_relaxation": {"source": "a calculated one from the Alexandria database", "space_group": "Pmm2", "cell": {"a": 4.198, "b": 4.786, "c": 11.613}, "sites": [["La", "1a", 0, 0, 0], ["La", "1b", 0, 0.5, 0.2875], ["La", "1c", 0.5, 0, 0.5087], ["La", "1d", 0.5, 0.5, 0.7748], ["Au", "1a", 0, 0, 0.7257], ["Au", "1b", 0, 0.5, 0.5581], ["Au", "1c", 0.5, 0, 0.2351], ["Sn", "1d", 0.5, 0.5, 0.0615]]}}, "values": {"formation_energy_eV_per_atom": -0.867, "energy_above_hull_meV_per_atom": 45, "cohesive_energy_eV_per_atom": 4.52, "band_gap_eV": 0.0, "states_at_fermi_level_per_eV_per_atom": 0.86, "unenhanced_sommerfeld_coefficient_mJ_per_K2_per_mol_of_atoms": 2.03, "density_g_per_cm3": 9.04, "volume_Å3_per_atom": 29.06, "magnetic_order": "ferromagnetic", "kind_of_order_is_decided_in_this_method": false, "net_moment_μB_per_formula_unit": 0.3, "formation_energy_with_spin_orbit_eV_per_atom": -0.888, "band_gap_with_spin_orbit_eV": 0.0, "dimensions_of_bonding": 3, "is_polar": true, "nearest_neighbours_Å": {"Au–Au": 3.06, "Au–Sn": 3.09, "La–Au": 3.15}, "neighbours": {"La1": "3 Au (1 at 3.17 and 2 at 3.44 Å) and 4 Sn at 3.26 Å", "La2": "5 Au (1 at 3.15 and 4 at 3.23 Å) and 2 Sn at 3.34 Å", "La3": "7 Au (1 at 3.17, 4 at 3.23 and 2 at 3.29 Å) and 2 La at 3.86 Å", "La4": "6 Au (4 at 3.22 and 2 at 3.26 Å), 1 Sn at 3.37 Å and 2 La at 3.86 Å", "Au1 and Au2": "2 Au at 3.06 Å and 7 La at 3.15 to 3.29 Å", "Au3": "2 Sn at 3.09 Å and 7 La (1 at 3.17, 4 at 3.23 and 2 at 3.44 Å)", "Sn": "2 Au at 3.09 Å and 7 La (4 at 3.26, 2 at 3.34 and 1 at 3.37 Å)"}, "lowest_mixture_of_other_formulas": [{"formula": "LaAu", "space_group": "Cmcm", "share_of_atoms": 0.688, "formation_energy_eV_per_atom": -0.9, "structure_is_from": "the Materials Project"}, {"formula": "La4Sn3", "space_group": "I-43d", "share_of_atoms": 0.219, "formation_energy_eV_per_atom": -0.931, "structure_is_by_analogy": true}, {"formula": "LaAuSn", "space_group": "P6_3mc", "share_of_atoms": 0.094, "formation_energy_eV_per_atom": -0.956, "structure_is_from": "the Materials Project"}], "energy_above_that_mixture_meV_per_atom": 45}, "notes_on_the_results": {"notes": ["The magnetic order is undecided, since the lowest states are too close to rank with confidence. DFT often gives a metal weak moments that the real one lacks, so this one's may not be real.", "Its states at the Fermi level have no value with spin–orbit coupling, since the ground state and the further runs with it and without it don't all have the same net moment, which may or may not be the coupling's doing."]}, "run_times": {"relaxation_and_ground_state": ["The learned potential PET-MAD, first guess at the structure, which DFT may not use (8 atoms): 10 s on 4 vCPUs (Intel Xeon).", "Our DFT code, r²SCAN single point, 8 runs (8 atoms): from 18 s (144 k-points, light settings) to 70 s (168 k-points, spin-polarised, light settings) on 4 vCPUs (AMD EPYC), summing to 5.9 min.", "Our DFT code, r²SCAN single point, 6 runs (spin-polarised): from 31 s (16 atoms, 72 k-points, light settings) to 57 s (16 atoms, 84 k-points, light settings) on 16 vCPUs (AMD EPYC), summing to 4.5 min.", "Our DFT code, r²SCAN relaxation (8 atoms, 168 k-points, 5 steps): 18 s on 16 vCPUs (AMD EPYC).", "Our DFT code, r²SCAN single point with band energies (8 atoms, 378 k-points, bands at 186 k-points, spin-polarised): 65 s on 16 vCPUs (AMD EPYC).", "Our DFT code, r²SCAN single point with density of states (8 atoms, 108 k-points, 864-point k-mesh for the density of states, spin-polarised): 42 s on 16 vCPUs (AMD EPYC).", "Our DFT code, r²SCAN+SOC single point with density of states (8 atoms, 108 k-points, 864-point k-mesh for the density of states): 2.0 min on 16 vCPUs (AMD EPYC).", "Together these used 2.7 vCPU-hours."]}}